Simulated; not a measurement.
{"formula": "ZrW2O8", "space_group": "P2_13", "property": "the elastic constants, and the bulk, shear and Young's moduli", "method": {"name": "small strains, starting from the crystal as relaxed in SCAN", "program": "VASP 6.6.1", "run_in": "SCAN", "as_run": ["VASP strained the relaxed crystal, in SCAN."], "in_general": "The cell is strained slightly along each independent direction, its atoms are relaxed, and the elastic constants are read from the stresses, in the ground state's own method and magnetic order. The moduli are Hill's means for a dense polycrystal at 0 K. They say how a perfect crystal gives at first, and nothing of when it yields or breaks. Our DFT code, VASP or ABINIT gives the forces and stresses, and our own scripts fit the constants to them. Outside our DFT code they also relax the atoms, and they correct VASP's stress for its cutoff."}, "notes": ["VASP strained the relaxed crystal, in SCAN."], "structure": {"cell": {"a": 9.187}, "sites": [["Zr", "4a", 0.2516, 0.2516, 0.2516], ["W", "4a", 0.59, 0.59, 0.59], ["W", "4a", 0.8495, 0.8495, 0.8495], ["O", "4a", 0.4826, 0.4826, 0.4826], ["O", "4a", 0.7407, 0.7407, 0.7407], ["O", "12b", 0.0359, 0.8068, 0.8161], ["O", "12b", 0.0443, 0.3034, 0.1861]], "relaxed_in": "SCAN", "starting_structure": "a measured one from the Crystallography Open Database"}, "values": {"bulk_modulus_in_GPa": 100, "shear_modulus_in_GPa": 32, "Young's_modulus_in_GPa": 86}, "notes_on_the_results": {"notes": ["Elastic constants in GPa (atoms relaxed under strains of about 1%): C₁₁ = 152, C₁₂ = 74.0, C₄₄ = 27.9.", "A polycrystal, by Hill's mean: bulk modulus 99.9 GPa, shear modulus 31.9 GPa, Young's modulus 86.5 GPa, Poisson's ratio 0.36."]}, "run_times": {"this_calculation": ["The learned potential PET-OMat, finite-difference Hessian to precondition DFT's relaxation, 3 runs (44 atoms): 20 to 24 s each on 4 vCPUs (AMD EPYC), summing to 67 s.", "VASP, SCAN relaxation in a fixed cell for the elastic constants, 2 runs (44 atoms, 32 k-points, 26 steps): 2.8 to 3.4 h each on 32 vCPUs (Intel Xeon).", "VASP, SCAN relaxation in a fixed cell for the elastic constants (44 atoms, 32 k-points, 6 steps): 33 min on 16 vCPUs (Intel Xeon).", "Together these used 205 vCPU-hours."]}}